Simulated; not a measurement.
{"formula": "Pb(BF4)Br", "space_group": "C2/m", "property": "relaxed structure and formation energy", "method": {"name": "r²SCAN+rVV10", "program": "dft", "known_error": "On layered crystals in our tests, it missed measured formation enthalpies by 0.08 eV per atom and volumes by 1.9% on average; but in 131 F-rich crystals, r²SCAN+rVV10, mostly without a U, made every volume smaller than the measured one, by 6% on average. Its competing phases and elements may have used any of our builds. Put on one zero, their energies agreed within 0.13 meV per atom in nine of ten, but about one magnetic run in fifty ended in another state."}, "notes": ["A learned potential took the relaxation's first steps, and DFT finished it. No distortion of lower symmetry was looked for, except any that an order of spins or orbitals brings, so the crystal may be unstable against one.", "The values with spin–orbit coupling rest on a further run, with no atom moved. All the others leave it out. In our tests on four compounds of Pb, formation energies lay 0.12 eV per atom below measured enthalpies on average without the coupling, and 0.03 below with it.", "The hull is built from a list of measured and predicted phases of these elements, in the same method. Most of those were relaxed by a learned potential and then loosely by DFT, which in a few left the potential's cell as it was.", "Without spin–orbit coupling, which lowers free atoms of Tl, Pb, Bi and Po, the cohesive energy is too high.", "A label such as F1 counts that element's sites, in the structure's order.", "Our list of phases has no other structure of this formula, so none was compared.", "Without spin–orbit coupling, the gap in r²SCAN+rVV10 of a halide of Tl or Pb is typically about 10% too narrow.", "With spin–orbit coupling a gap in r²SCAN+rVV10 is usually too narrow, so it needn't be nearer the real one than the gap without."], "values": {"formation_energy_eV_per_atom": -2.55, "energy_above_hull_meV_per_atom": 50, "cohesive_energy_eV_per_atom": 4.61, "band_gap_eV": 4.06, "gap_is_direct": false, "least_direct_gap_eV": 4.31, "density_g_per_cm3": 4.87, "volume_Å3_per_atom": 18.21, "magnetic_order": "none", "formation_energy_with_spin_orbit_eV_per_atom": -2.506, "band_gap_with_spin_orbit_eV": 3.53, "least_direct_gap_with_spin_orbit_eV": 3.68, "dimensions_of_bonding": 3, "is_polar": false, "nearest_neighbours_Å": {"B–F": 1.37, "Pb–F": 2.52, "Pb–Br": 2.83}, "neighbours": {"Pb": "4 F (2 at 2.52, 1 at 2.71 and 1 at 2.90 Å) and 2 Br at 2.83 and 2.87 Å [2 more F at 3.05 Å]", "B": "4 F (1 at 1.37, 1 at 1.39 and 2 at 1.43 Å)", "Br": "2 Pb at 2.83 and 2.87 Å (99° apart)", "F1": "1 B at 1.39 Å and 1 Pb at 2.71 Å (B–F–Pb 160°)", "F2": "1 B at 1.37 Å and 1 Pb at 2.90 Å (B–F–Pb 173°)", "F3": "1 B at 1.43 Å and 1 Pb at 2.52 Å (B–F–Pb 146°)"}, "lowest_mixture_of_other_formulas": [{"formula": "Pb(BF4)2", "space_group": "C2/m", "share_of_atoms": 0.786, "formation_energy_eV_per_atom": -3.021, "structure_is_from": "our own calculations"}, {"formula": "PbBr2", "space_group": "Pnma", "share_of_atoms": 0.214, "formation_energy_eV_per_atom": -1.055, "structure_is_from": "the Materials Project"}], "energy_above_that_mixture_meV_per_atom": 50}, "structure": {"cell": {"a": 10.496, "b": 7.217, "c": 7.077, "beta": 107.99}, "sites": [["Pb", "4i", 0.2116, 0, 0.1582], ["B", "4i", 0.3683, 0, 0.7558], ["Br", "4i", 0.0348, 0, 0.758], ["F", "4i", 0.2858, 0, 0.5598], ["F", "4i", 0.5008, 0, 0.767], ["F", "8j", 0.1624, 0.3429, 0.1432]], "relaxed_in": "r²SCAN+rVV10", "before_relaxation": {"source": "a calculated one from the Alexandria database", "space_group": "C2/m", "cell": {"a": 10.896, "b": 7.41, "c": 7.289, "beta": 108.15}, "sites": [["Pb", "4i", 0.2023, 0, 0.1581], ["B", "4i", 0.366, 0, 0.7457], ["Br", "4i", 0.0336, 0, 0.7607], ["F", "4i", 0.2907, 0, 0.5491], ["F", "4i", 0.4967, 0, 0.7674], ["F", "8j", 0.1687, 0.3446, 0.1609]]}}, "notes_on_the_results": {"notes": ["Through its 2 Br and 4 F, Pb shares an edge with 1 Pb, and corners with 4 B. Through its 4 F, B shares corners with 4 Pb.", "The crystal's strongest bonds, judged by their lengths, formed layers before its relaxation, and now form a three-dimensional network. A bond that joins them, Pb–F, has shortened from 3.15 to 2.90 Å.", "The formation energy is relative to fcc Pb, α-rhombohedral B, solid Br₂ and F₂ molecules.", "No moments survive from a start with parallel spins.", "The band gap is indirect, from the zone-boundary point k = (0.5, 0.5, 0) to a point near k = (0.02, 0.35, −0.5). The least direct gap lies at a point near k = (0, 0.32, 0). Here k is in the reciprocal axes of the conventional cell."]}, "run_times": {"relaxation_and_ground_state": ["The learned potential PET-MAD, first guess at the structure, which DFT may not use (14 atoms): 13 s on 4 vCPUs (AMD EPYC).", "r²SCAN+rVV10 single point (14 atoms, 48 k-points, spin-polarised): 6 s on 16 vCPUs (AMD EPYC).", "r²SCAN+rVV10 single point (14 atoms, 24 k-points): 12 s on 4 vCPUs (Intel Xeon).", "r²SCAN+rVV10 relaxation, 2 runs (14 atoms): 9 s (48 k-points, 9 steps) and 15 s (180 k-points, 2 steps) on 16 vCPUs.", "r²SCAN+rVV10 single point with band energies, 3 runs (14 atoms, 48 k-points): from 6 s (bands at 30 k-points) to 19 s (bands at 73 k-points) on 16 vCPUs (Intel Xeon), summing to 37 s.", "r²SCAN+rVV10+SOC single point with band energies, 2 runs (14 atoms, 24 k-points): 9 s (with a search for the band edges over many further k-points) and 11 s (bands at 14 k-points) on 16 vCPUs (Intel Xeon).", "Together these used 25 vCPU-minutes."]}}